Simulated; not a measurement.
{"formula": "KNaNbF6", "space_group": "C2/c", "property": "Bader charges", "method": {"name": "r²SCAN, with Bader's analysis of the density", "program": "our DFT code", "known_error": "In our tests on over 100 crystals, our DFT code's and VASP's mean charges of an element differed by 0.01 e in the median, and by about 0.3 e at most, in perchlorates, where our DFT code's match a calculation with all the electrons."}, "notes": ["A Bader charge is not an oxidation state: in a salt it's usually smaller, and in an alloy it also counts how the atoms share the space.", "Our own script averages the atoms' charges, and gives any maximum of the density on a bond between two like atoms of a non-metal or metalloid to those atoms.", "The remaining notes are on the crystal's structure and ground state.", "r²SCAN can choose the wrong magnetic order, or give one to a crystal that really has none."], "caution": "The crystal's structure or ground state is in some doubt; see the notes after the results.", "values": {"mean_charges_e": {"K": 0.92, "Na": 0.91, "Nb": 2.71, "F": -0.76}, "mean_basin_volumes_Å3": {"K": 20.9, "Na": 8.2, "Nb": 10.6, "F": 17.9}}, "structure": {"cell": {"a": 5.591, "b": 10.169, "c": 10.922, "beta": 90}, "sites": [["K", "4a", 0, 0, 0], ["Na", "4e", 0, 0.3357, 0.25], ["Nb", "4e", 0, 0.6657, 0.25], ["F", "8f", 0.1127, 0.4802, 0.6441], ["F", "8f", 0.1429, 0.1894, 0.6506], ["F", "8f", 0.2133, 0.1784, 0.1445]], "relaxed_in": "r²SCAN", "starting_structure": "a calculated one from the Alexandria database"}, "ground_state": {"method": "r²SCAN", "program": "our DFT code", "energy_above_hull_meV_per_atom": 42, "magnetic_order": "ferromagnetic", "kind_of_order_is_decided_in_this_method": false}, "notes_on_the_results": {"notes": ["The basins leave out 5% of the cell, where the density is under 0.001 electrons per bohr³.", "The remaining notes are on the crystal's structure and ground state.", "The crystal's relaxation began in space group P-31c with 18 atoms in the primitive cell, and didn't keep that symmetry.", "The magnetic order is undecided, since the lowest states are too close to rank with confidence.", "Without a U, the gap in r²SCAN of a compound with moments on an open d shell can be several times too narrow."]}, "run_times": {"this_property": ["Our DFT code, r²SCAN single point with Bader charges (18 atoms, 147 k-points, spin-polarised): 52 s on 16 vCPUs (Intel Xeon)."]}}